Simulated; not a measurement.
{"formula": "NaOH·H2O", "space_group": "Pbca", "property": "Seebeck coefficient against doping and temperature", "of": {"carriers": "holes"}, "method": {"name": "Boltzmann equation at a constant relaxation time, on r²SCAN's bands with spin–orbit coupling and without rVV10", "program": "The DFT code and BoltzTraP2 26.3.1", "known_error": "In our only tests with gaps over 1 eV in r²SCAN, on three oxides and TiCoSb, whose gaps reach 2.2 eV, it fell short of all 14 measured coefficients, typically by a third. Our checks add no k-points between the lines that a note describes, so a value can occasionally be off by several times what they show, above all where many bands cross near an edge, as in a supercell."}, "notes": ["Each mass is that of one parabolic band with as many holes and the same conductivity or Seebeck coefficient.", "The values without an axis are for grains of all orientations side by side.", "While one sign of carrier conducts, the coefficient depends on how the relaxation time changes with energy, and not on its length. The second set of values has scattering in proportion to the density of states, which in doped crystals missed measurements by more, nearly always falling short, and sometimes had the wrong sign.", "Doping only moves the Fermi level in the static crystal's bands, which is crude at 10²¹ per cm³. Phonon drag and polarons are left out, and whether the crystal can be so doped or so heated isn't calculated.", "The remaining notes are on the crystal's structure and ground state.", "The gap in r²SCAN+rVV10 is typically 20 to 30% too narrow, by our tests."], "caution": "Some of these results are doubtful; see the notes after them.", "structure": {"cell": {"a": 5.877, "b": 11.24, "c": 6.185}, "sites": [["Na", "8c", 0.2166, 0.0541, 0.1383], ["O", "8c", 0.0397, 0.6123, 0.8663], ["O", "8c", 0.1347, 0.6322, 0.4567], ["H", "8c", 0.049, 0.6337, 0.7089], ["H", "8c", 0.1154, 0.131, 0.5733], ["H", "8c", 0.1184, 0.7161, 0.4237]], "relaxed_in": "r²SCAN+rVV10", "starting_structure": "a calculated one from the Materials Project"}, "values": {"net_doping_per_cm3": [1e+18, 1e+19, 1e+20, 1e+21], "seebeck_coefficient_microvolt_per_K": {"300 K": [821, 622, 425, 236], "600 K": [903, 705, 507, 310], "900 K": [930, 732, 534, 335]}, "seebeck_coefficient_with_scattering_by_density_of_states_microvolt_per_K": {"300 K": [756, 557, 360, 171], "600 K": [866, 668, 470, 276], "900 K": [918, 720, 522, 325]}, "seebeck_coefficient_by_axis_microvolt_per_K": {"a": {"300 K": [811, 612, 415, 225], "600 K": [893, 694, 496, 299], "900 K": [920, 722, 523, 325]}, "b": {"300 K": [771, 573, 375, 180], "600 K": [834, 636, 437, 238], "900 K": [870, 671, 473, 274]}, "c": {"300 K": [850, 652, 455, 266], "600 K": [925, 727, 528, 331], "900 K": [947, 748, 550, 351]}}, "conductivity_over_relaxation_time_1e18_per_ohm_m_s": {"300 K": [0.0024, 0.024, 0.23, 2.2], "600 K": [0.0017, 0.017, 0.17, 1.6], "900 K": [0.0013, 0.013, 0.13, 1.3]}, "conductivity_over_relaxation_time_by_axis_1e18_per_ohm_m_s": {"a": {"300 K": [0.0041, 0.04, 0.4, 3.7], "600 K": [0.0026, 0.026, 0.26, 2.5], "900 K": [0.002, 0.02, 0.2, 2.0]}, "b": {"300 K": [0.00063, 0.0063, 0.062, 0.54], "600 K": [0.00027, 0.0027, 0.027, 0.25], "900 K": [0.00016, 0.0016, 0.016, 0.15]}, "c": {"300 K": [0.0024, 0.024, 0.24, 2.3], "600 K": [0.0021, 0.021, 0.21, 2.1], "900 K": [0.0018, 0.018, 0.18, 1.8]}}, "fermi_level_below_the_valence_band_top_eV": {"300 K": [-0.19, -0.13, -0.07, 0.0], "600 K": [-0.44, -0.32, -0.2, -0.08], "900 K": [-0.7, -0.52, -0.34, -0.16]}, "conductivity_mass_in_electron_masses": {"300 K": [12, 12, 12, 13], "600 K": [17, 17, 17, 17], "900 K": [21, 21, 21, 21]}, "seebeck_mass_in_electron_masses": {"300 K": [13, 13, 13, 13], "600 K": [12, 12, 12, 12], "900 K": [9.8, 9.8, 9.8, 9.7]}, "highest_power_factor_over_relaxation_time_1e10_W_per_m_K2_s": {"300 K": 12, "600 K": 16, "900 K": 15}, "doping_at_that_power_factor_per_cm3": {"300 K": 1e+21, "600 K": 1e+21, "900 K": 1e+21}, "seebeck_coefficient_at_that_power_factor_microvolt_per_K": {"300 K": 236, "600 K": 310, "900 K": 335}, "gap_of_these_bands_eV": 5.07}, "ground_state": {"method": "r²SCAN+rVV10", "program": "dft", "energy_above_hull_meV_per_atom": 0, "magnetic_order": "none"}, "notes_on_the_results": {"notes": ["The holes are so heavy that they may hop rather than move in bands, which the calculation assumes.", "The bands have a gap of 5.07 eV, against a gap of 5.07 eV without spin–orbit coupling.", "Within 0.3 eV of their top, the valence bands have maxima at a point near k = (0, 0, 0.23) (2 valleys), at the zone-boundary point k = (0, 0.5, 0) (one valley, 0.03 eV lower), at Γ (one valley, 0.06 eV lower), at the zone-boundary point k = (0, 0.5, 0) (one valley, 0.06 eV lower) and further off at other points. Here k is in the reciprocal axes of the conventional cell. Valleys with a barrier of under 15 meV between them count as one. Where two bands cross, the interpolation can make the crossing look like a valley.", "The sums count the calculated bands' states within 1.2 eV of the band edges, with BoltzTraP2's limit on the Fermi function's argument (fd._FD_XMAX) set to 60. For the second set, our script finds the mean squared velocity at each energy in bins of 0.005 meV, on up to eight randomly shifted k-meshes.", "BoltzTraP2 interpolated the bands from 378 k-points that symmetry leaves distinct, and misses further points near the edges by about 1 meV. The crystal's lattice planes lie up to 11.2 Å apart, so each k-point near a band edge was put on a line of 16 across the zone, at right angles to those planes. As a check, the sums were repeated with lines of half as many, and with a Fourier series that is smoother from one line to the next, each time with other random shifts. That changes the given tables of Seebeck coefficients and conductivities by 5% or less, with a coefficient's size taken as at least 86 μV/K and at most 500.", "The highest power factor is sought among the dopings of 10¹⁷ to 10²¹ per cm³ that give the coefficient the carriers' own sign, and leave the Fermi level within 0.5 eV of the gap. At 300, 600 and 900 K it is still rising at one of those limits."]}, "run_times": {"this_property": ["r²SCAN single point (48 atoms, 24 k-points): 14 s on 4 vCPUs (AMD EPYC).", "r²SCAN single point (48 atoms, 100 k-points): 10 s on 16 vCPUs (AMD EPYC).", "r²SCAN single point with band energies, 2 runs (48 atoms, 24 k-points): 7 s (bands at 11 k-points) and 17 s (bands at 55 k-points) on 16 vCPUs (AMD EPYC).", "r²SCAN+SOC single point with band energies, 3 runs (48 atoms, 24 k-points): from 21 s (bands at 27 k-points) to 81 s (bands at 59 k-points) on 16 vCPUs (Intel Xeon), summing to 2.7 min.", "r²SCAN+SOC single point with band energies, 2 runs (48 atoms, 24 k-points): 2.1 min (bands at 152 k-points) and 3.4 min (bands at 153 k-points) on 16 vCPUs (Intel Xeon).", "BoltzTraP2, band interpolation and Boltzmann transport, 3 runs (48 atoms, 22 bands): from 36 s (204 irreducible k-points) to 38 s (378 irreducible k-points) on 4 vCPUs (Intel Xeon), summing to 1.9 min.", "BoltzTraP2, band interpolation and search for valleys (48 atoms, 22 bands, 79 irreducible k-points): 3 s on 4 vCPUs (Intel Xeon).", "Together these used 2.5 vCPU-hours."]}}